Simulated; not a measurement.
{"formula": "V2AlC", "space_group": "P6_3/mmc", "property": "sound speeds, the Debye temperature, and rough estimates of the thermal conductivity", "method": {"name": "Christoffel's equation for sound, starting from the crystal as relaxed in optB88-vdW", "program": "VASP 6.6.1", "run_in": "optB88-vdW", "by_quantity": ["Debye temperature, longitudinal speed of sound, transverse speed of sound: optB88-vdW, from the elastic constants"], "in_general": "The elastic constants, from strained cells in the ground state's own method, give the speeds and the Debye temperature. Cahill's model gives the conductivity of a glass, and Slack's formula a rough one for the crystal, with no scattering calculated and the anharmonicity guessed from Poisson's ratio. In our test on 51 measured crystals, with r²SCAN's elastic constants, Slack's was typically off by a factor of 2.6, either way. The ground state's own program gives the stresses. Our own scripts fit the elastic constants to them, and apply the published formulas."}, "structure": {"cell": {"a": 2.908, "c": 13.088}, "sites": [["V", "4f", "1/3", "2/3", 0.5857], ["Al", "2c", "1/3", "2/3", 0.25], ["C", "2a", 0, 0, 0]], "relaxed_in": "optB88-vdW", "starting_structure": "a calculated one from the Materials Project"}, "values": {"longitudinal_sound_speed_of_a_polycrystal_in_km/s": 8.4, "shear_sound_speed_of_a_polycrystal_in_km/s": 5.15, "Debye_mean_of_the_sound_speeds_in_km/s": 5.68, "highest_sound_speed_in_any_direction_in_km/s": 8.6, "lowest_sound_speed_in_any_direction_in_km/s": 4.73, "acoustic_impedance_of_a_polycrystal_in_MRayl": 41.0, "Debye_temperature_from_the_elastic_constants_in_K": 738, "least_lattice_thermal_conductivity_at_300_K_by_Cahill's_model_in_W/(m_K)": 1.45, "lattice_thermal_conductivity_at_300_K_by_Slack's_formula_in_W/(m_K)": null}, "notes_on_the_results": {"notes": ["Sound, from the elastic constants by VASP's optB88-vdW: in a polycrystal 8.40 km/s lengthwise and 5.15 in shear, from a bulk modulus of 172 GPa, a shear modulus of 129 GPa and a density of 4.88 g/cm³. Its acoustic impedance is 41.0 MRayl.", "The three waves' speeds in km/s are 8.23, 5.47 and 5.14 along a; 8.07, 5.47 and 5.47 along c. Over all directions they range from 4.73 to 8.60.", "Debye temperature: 738 K, from a mean speed of 5.68 km/s, which is over the single crystal's directions and weights the slowest waves most.", "Cahill's model gives 1.45 W/(m K) at 300 K for the conductivity that its lattice would have as a glass, which is roughly the least that it could have.", "In optB88-vdW it is a metal, whose electrons carry and scatter heat, so Slack's estimate is left out."]}, "run_times": {"this_calculation": ["The learned potential PET-OMat, finite-difference Hessian to precondition DFT's relaxation, 4 runs (8 atoms): 9 s each on 4 vCPUs (AMD EPYC), summing to 36 s.", "VASP, optB88-vdW relaxation in a fixed cell for the elastic constants, 4 runs (8 atoms, 3,174 k-points, 3 steps): 8.3 to 49 min each on 16 vCPUs, summing to 1.7 h.", "Together these used 27 vCPU-hours."]}}